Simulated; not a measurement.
{"formula": "C26H18N6O12", "space_group": "P-1", "property": "electric field gradients and quadrupole couplings", "method": {"name": "r²SCAN+rVV10", "program": "dft", "known_error": "In our tests on 74 crystals, 83 quadrupole couplings of various elements lay typically 10% from the measured ones, and within 25% four times in five, though small ones can be far off."}, "notes": ["The gradients are for atoms at rest. Vzz is the tensor's principal value of largest size. A coupling is the size of eQVzz/h, for the isotope's tabulated quadrupole moment Q (Stone, IAEA, INDC(NDS)-0833, 2021). A site's number counts its element's sites in the structure's order.", "Our tests had no ²H, and no ¹⁴N in a molecule. Where water or a CH₃, NH₃ or NH₄ group turns, a measured coupling is an average, and can be far smaller.", "The remaining notes are on the crystal's structure and ground state.", "In a crystal of molecules, the gap in r²SCAN+rVV10 was typically 35 to 45% narrower than by G₀W₀ in our tests."], "caution": "Some of these results are doubtful; see the notes after them.", "structure": {"cell": {"a": 4.664, "b": 9.211, "c": 14.598, "alpha": 104.98, "beta": 94.99, "gamma": 94.4}, "sites": [["C", "2i", 0.0107, 0.2528, 0.1789], ["C", "2i", 0.065, 0.7911, 0.2766], ["C", "2i", 0.07, 0.716, 0.4475], ["C", "2i", 0.0751, 0.6532, 0.954], ["C", "2i", 0.1052, 0.1756, 0.5672], ["C", "2i", 0.1025, 0.1403, 0.6538], ["C", "2i", 0.1154, 0.2562, -0.0021], ["C", "2i", 0.1947, 0.1553, 0.1333], ["C", "2i", 0.2316, 0.6797, 0.2927], ["C", "2i", 0.2344, 0.641, 0.379], ["C", "2i", 0.2511, 0.1553, 0.0405], ["C", "2i", 0.4158, 0.6028, 0.2175], ["C", "2i", 0.4402, 0.0562, 0.9861], ["H", "2i", 0.0342, 0.7386, 0.7484], ["H", "2i", 0.0679, 0.8234, 0.2106], ["H", "2i", 0.1626, 0.2642, 0.9279], ["H", "2i", 0.1977, 0.5794, 0.9853], ["H", "2i", 0.2374, 0.1216, 0.5137], ["H", "2i", 0.2994, 0.0843, 0.1718], ["H", "2i", 0.2737, 0.5822, 0.8253], ["H", "2i", 0.365, 0.5546, 0.3918], ["H", "2i", 0.4801, 0.0782, 0.9185], ["O", "2i", 0.0828, 0.2588, 0.4039], ["O", "2i", 0.2558, 0.5961, 0.5566], ["O", "2i", 0.2901, 0.0002, 0.75], ["O", "2i", 0.4294, 0.6488, 0.1449], ["O", "2i", 0.4335, 0.9686, 0.6097], ["O", "2i", 0.4577, 0.5035, 0.7618], ["N", "2i", 0.082, 0.6813, 0.5402], ["N", "2i", 0.1214, 0.6559, 0.8652], ["N", "2i", 0.2877, 0.028, 0.6723]], "relaxed_in": "r²SCAN+rVV10", "starting_structure": "a measured one from the Crystallography Open Database"}, "values": {"sites": {"C1": {"Vzz_1e21_V_per_m2": -3.45, "asymmetry": 0.97}, "C2": {"Vzz_1e21_V_per_m2": 3.89, "asymmetry": 0.25}, "C3": {"Vzz_1e21_V_per_m2": -2.92, "asymmetry": 0.61}, "C4": {"Vzz_1e21_V_per_m2": -3.26, "asymmetry": 0.99}, "C5": {"Vzz_1e21_V_per_m2": 3.62, "asymmetry": 0.27}, "C6": {"Vzz_1e21_V_per_m2": -2.87, "asymmetry": 0.73}, "C7": {"Vzz_1e21_V_per_m2": 3.03, "asymmetry": 0.15}, "C8": {"Vzz_1e21_V_per_m2": 2.91, "asymmetry": 0.14}, "C9": {"Vzz_1e21_V_per_m2": 2.86, "asymmetry": 0.04}, "C10": {"Vzz_1e21_V_per_m2": 4.24, "asymmetry": 0.28}, "C11": {"Vzz_1e21_V_per_m2": 3.76, "asymmetry": 0.17}, "C12": {"Vzz_1e21_V_per_m2": 3.38, "asymmetry": 0.16}, "C13": {"Vzz_1e21_V_per_m2": 3.12, "asymmetry": 0.46}, "H1": {"Vzz_1e21_V_per_m2": 2.69, "asymmetry": 0.08, "isotope": "2H", "quadrupole_coupling_size_MHz": 0.186, "highest_NQR_line_MHz": 0.143}, "H2": {"Vzz_1e21_V_per_m2": 2.89, "asymmetry": 0.01, "isotope": "2H", "quadrupole_coupling_size_MHz": 0.2, "highest_NQR_line_MHz": 0.15}, "H3": {"Vzz_1e21_V_per_m2": 2.79, "asymmetry": 0.07, "isotope": "2H", "quadrupole_coupling_size_MHz": 0.193, "highest_NQR_line_MHz": 0.148}, "H4": {"Vzz_1e21_V_per_m2": 2.74, "asymmetry": 0.07, "isotope": "2H", "quadrupole_coupling_size_MHz": 0.189, "highest_NQR_line_MHz": 0.145}, "H5": {"Vzz_1e21_V_per_m2": 2.8, "asymmetry": 0.01, "isotope": "2H", "quadrupole_coupling_size_MHz": 0.193, "highest_NQR_line_MHz": 0.145}, "H6": {"Vzz_1e21_V_per_m2": 2.81, "asymmetry": 0.07, "isotope": "2H", "quadrupole_coupling_size_MHz": 0.194, "highest_NQR_line_MHz": 0.149}, "H7": {"Vzz_1e21_V_per_m2": 0.84, "asymmetry": 0.38, "isotope": "2H", "quadrupole_coupling_size_MHz": 0.058, "highest_NQR_line_MHz": 0.049}, "H8": {"Vzz_1e21_V_per_m2": 2.76, "asymmetry": 0.01, "isotope": "2H", "quadrupole_coupling_size_MHz": 0.19, "highest_NQR_line_MHz": 0.143}, "H9": {"Vzz_1e21_V_per_m2": 2.75, "asymmetry": 0.08, "isotope": "2H", "quadrupole_coupling_size_MHz": 0.19, "highest_NQR_line_MHz": 0.146}, "O1": {"Vzz_1e21_V_per_m2": -22.1, "asymmetry": 0.66, "isotope": "17O", "quadrupole_coupling_size_MHz": 13.7, "highest_NQR_line_MHz": 3.82}, "O2": {"Vzz_1e21_V_per_m2": -22.6, "asymmetry": 0.6, "isotope": "17O", "quadrupole_coupling_size_MHz": 14.0, "highest_NQR_line_MHz": 3.96}, "O3": {"Vzz_1e21_V_per_m2": -22.2, "asymmetry": 0.65, "isotope": "17O", "quadrupole_coupling_size_MHz": 13.8, "highest_NQR_line_MHz": 3.86}, "O4": {"Vzz_1e21_V_per_m2": -13.8, "asymmetry": 0.28, "isotope": "17O", "quadrupole_coupling_size_MHz": 8.57, "highest_NQR_line_MHz": 2.53}, "O5": {"Vzz_1e21_V_per_m2": -22.4, "asymmetry": 0.65, "isotope": "17O", "quadrupole_coupling_size_MHz": 13.9, "highest_NQR_line_MHz": 3.89}, "O6": {"Vzz_1e21_V_per_m2": -11.2, "asymmetry": 0.79, "isotope": "17O", "quadrupole_coupling_size_MHz": 6.96, "highest_NQR_line_MHz": 1.91}, "N1": {"Vzz_1e21_V_per_m2": -2.27, "asymmetry": 0.08, "Vzz_axis": "at 62° to its shortest bond (to O)", "isotope": "14N", "quadrupole_coupling_size_MHz": 1.12, "highest_NQR_line_MHz": 0.864}, "N2": {"Vzz_1e21_V_per_m2": -3.59, "asymmetry": 0.41, "Vzz_axis": "towards a neighbouring H", "isotope": "14N", "quadrupole_coupling_size_MHz": 1.78, "highest_NQR_line_MHz": 1.51}, "N3": {"Vzz_1e21_V_per_m2": -2.36, "asymmetry": 0.07, "Vzz_axis": "at 62° to its shortest bond (to O)", "isotope": "14N", "quadrupole_coupling_size_MHz": 1.17, "highest_NQR_line_MHz": 0.895}}}, "ground_state": {"method": "r²SCAN+rVV10", "program": "dft", "energy_above_hull_meV_per_atom": 427, "magnetic_order": "none"}, "notes_on_the_results": {"notes": ["By Löwdin's projections, N1's p orbital along the axis of Vzz holds 1.13 electrons, and the two across it 1.06 each on average; N2's p orbital along the axis of Vzz holds 1.40 electrons, and the two across it 1.25 each on average; N3's p orbital along the axis of Vzz holds 1.13 electrons, and the two across it 1.06 each on average. These counts move charge from anions to cations, so they compare only between sites with like neighbours, and to about 0.03 electron. In our tests an imbalance of under 0.2 electron followed the gradient poorly.", "Where the asymmetry is near 1, Vzz's sign and axis say little.", "The remaining notes are on the crystal's structure and ground state.", "Its volume ends 5% smaller than in the measured structure from which it began. The calculation leaves out thermal and zero-point expansion."]}, "run_times": {"this_property": ["r²SCAN+rVV10 single point with electric field gradients (62 atoms, 84 k-points): 53 s on 16 vCPUs (Intel Xeon).", "r²SCAN+rVV10 single point (62 atoms, 84 k-points): 96 s on 16 vCPUs (Intel Xeon).", "Together these used 40 vCPU-minutes."]}}